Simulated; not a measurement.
{"formula": "Ce2AlVO6", "space_group": "P2_1/c", "property": "effective masses", "method": {"name": "r²SCAN+U without spin–orbit coupling or phonons, as the bare bands' conductivity masses, averaged over each edge's carriers at 300 K", "program": "The DFT code and BoltzTraP2 26.3.1"}, "notes": ["A carrier's mass is the harmonic mean over directions.", "The distance to the next band is the least at one k-point, among the states within 0.1 eV of the edge.", "A density-of-states mass is that of one band with both spins which would hold as many carriers.", "The moments are held in their order, which a real crystal may have lost at 300 K. Another order, even of nearly the same energy, can halve or double a heavy mass.", "These masses can depend strongly on the U, and with the same U two codes differed by a quarter in one of our tests. Real carriers in such a crystal may hop as small polarons, which are left out.", "Coordinates of k are in the reciprocal axes of the conventional cell.", "The remaining notes are on the crystal's structure and ground state.", "In our tests on oxides, the gap in r²SCAN with a U missed measured ones by 0.5 eV on average, and was about as often too wide as too narrow.", "r²SCAN+U can choose the wrong magnetic order, or give one to a crystal that really has none."], "caution": "Some of these results are doubtful; see the notes after them.", "values": {"electron_mass_mₑ": 6.4, "electron_masses_by_direction_mₑ": {"at 15° from c": 3.9, "at 15° from the normal to the bc plane": 7.8, "along b": 12}, "electron_density_of_states_mass_mₑ": 3.3, "effective_density_of_conduction_states_at_300_K_per_cm3": 1.5e+20, "conduction_bottom_at": "zone-boundary point k = (0.5, 0, 0)", "distance_to_the_next_conduction_band_of_its_spin_eV": 0.02, "distance_to_the_conduction_bottom_of_the_other_spin_eV": 1.11, "hole_mass_mₑ": 15, "hole_masses_by_direction_mₑ": {"at 19° from the normal to the bc plane": 12, "at 19° from c": 15, "along b": 20}, "hole_density_of_states_mass_mₑ": 6.8, "effective_density_of_valence_states_at_300_K_per_cm3": 4.4e+20, "valence_top_at": "Γ", "distance_to_the_next_valence_band_of_its_spin_eV": 0.0, "distance_to_the_valence_top_of_the_other_spin_eV": 2.66}, "structure": {"cell": {"a": 5.449, "b": 5.483, "c": 9.367, "beta": 125.27}, "sites": [["Ce", "4e", 0.2451, 0.0235, 0.7508], ["Al", "2a", 0, 0, 0], ["V", "2d", 0.5, 0, 0.5], ["O", "4e", 0.1835, 0.2249, 0.4663], ["O", "4e", 0.2301, 0.7111, 0.4628], ["O", "4e", 0.3106, 0.0089, 0.2448]], "relaxed_in": "r²SCAN+U (U = 1 eV on Ce and 1 eV on V)", "starting_structure": "a calculated one from the Alexandria database"}, "ground_state": {"method": "r²SCAN+U", "program": "dft", "energy_above_hull_meV_per_atom": 11, "magnetic_order": "ferromagnetic", "kind_of_order_is_decided_in_this_method": false}, "notes_on_the_results": {"notes": ["HSE06 puts the valence top at zone-boundary point k = (0.5, 0.5, −0.5), so the holes' masses may differ from these.", "The gap of these bands, 0.74 eV, is well under HSE06's, 2.68, but HSE06 can overstate the gaps of such compounds, so either may be the nearer.", "The conduction band may be cerium's 4f, which r²SCAN misplaces.", "The remaining notes are on the crystal's structure and ground state.", "The magnetic order is undecided, since the lowest states are too close to rank with confidence.", "The gap depends on the order: in r²SCAN+U and on the same k-points, another state, with opposed spins and no net moment, has a gap that is 0.17 eV wider."], "on_the_method": {"known_error": "We have no test on magnets or on bands as narrow as its electrons' and holes', whose masses depend strongly on the functional and the U, and whose real carriers often hop as small polarons."}}, "run_times": {"this_property": ["r²SCAN+U single point with band energies, 5 runs (20 atoms, 192 k-points, spin-polarised): from 57 s (bands at 289 k-points) to 91 s (bands at 17 k-points) on 16 vCPUs, summing to 6.0 min.", "BoltzTraP2, band interpolation and Boltzmann transport (20 atoms, 8 bands, 340 irreducible k-points): 7 s on 4 vCPUs (AMD EPYC).", "Together these used 96 vCPU-minutes."]}}